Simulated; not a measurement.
{"property": "formation energy and charge levels of a defect in a 2D semiconductor or insulator", "host": "monolayer MoTe₂ (2H)", "formula": "MoTe2", "defect": "the atoms of OH₂ on a site of Te", "symbol": "OH₂_Te", "series": ["Groups on a site of Te, in monolayer MoTe₂, with what is put in changing", "Monolayers with OH₂ on the site of an anion, with the host changing"], "method": "Plane-wave PAW DFT in our DFT code, on a free-standing monolayer that repeats only in its plane, with no symmetry and no vibrations. r²SCAN+rVV10 made 111 rough relaxations in a cell of 36 sites at one k-point, from different sites, remade bonds, random moves and net spins, and from the lowest neutral shapes among 120 relaxations in a learned potential. The search had no starts from the learned potential PET-MAD. In 3,051 other cases its starts gave a neutral form over 0.1 eV (4% of a typical gap) below the other first starts' in 1.0%, and such a form of another defect in 2.4%. That test covered only neutral states. r²SCAN+rVV10 relaxed the lowest few at each charge in the main cell of 108 sites at Γ, and HSE06, which has no dispersion here, relaxed the lowest few of those, and each charge's shape at the next. r²SCAN+rVV10 also tried HSE06's lowest. rev-vdW-DF2 relaxed only r²SCAN+rVV10's lowest, or failing that HSE06's. Each of these three functionals has its own lattice, which is held. Forces were brought under 0.025 eV/Å. The charges from −2 to +2 were tried. The screened hybrid is a single point on HSE06's structure. It is r²SCAN with a share of exact exchange that follows the sheet's calculated screening, from 5% at short range to 100% at long range. Spin–orbit coupling is only in the values that name it, which are single points with any moment along the normal. Each listed charge's lowest state in the main cell was tested by our DFT code's search for lower electronic states. A charged cell is corrected to a lone defect by our own form of the dielectric-slab correction (after Komsa and others, Phys. Rev. X 4, 031044), with r²SCAN+rVV10's static polarisabilities and the far atoms' potentials. The large cell has 243 sites.", "lab_check_and_known_error": "This kind missed its lab check for levels, sites and ionisation energies, and passed it for the type of doping. The levels were measured by tunnelling in Mo and W dichalcogenides on substrates, while these sheets are free, and are themselves uncertain by 0.1 to 0.35 eV. With spin–orbit shifts added, HSE06's one-electron levels missed 21 measured depths by 0.30 eV on average (14% of the gap, against a mark of 10%), mostly by being shallower, and ordered 87% of clearly different pairs rightly. Its charge transition levels missed 12 by 0.29 eV (15%), the screened hybrid's by 0.27 (14%), and both ordered only 55% rightly. HSE06 had the measured type of doping in 24 of 26 cases, and the site, shape or spin in 10 of 14, some of them measured on thicker crystals, and two hosts' ionisation energies missed by 3% on average. Before doubtful measurements were set aside those were 25 of 29, 10 of 15 and, for three hosts, 6%. No formation energy was checked against a measurement. In r²SCAN+rVV10, and mostly in Mo and W dichalcogenides, a cell about twice as large moved formation energies and levels by 0.02 eV on average (under 1% of the mean energy or gap), though a shallow carrier's can move by 0.2. In that functional VASP repeated 49 formation energies to 0.02 eV on average (0.7% of their mean size), and 99 levels to under 0.01 eV (0.3% of the gap). In 59 cases from across this kind, a search with three times the starts found an HSE06 state that was over 0.1 eV lower (4% of a typical gap) at 10 of 195 charges, by up to 0.85 eV, though at none in a Mo or W dichalcogenide.", "definitions": "A defect counts as named while its guests stay near their sites and no other atom leaves its own by most of a bond. Other defects of the same atoms, such as swaps, weren't searched in full. Charge transition levels are thermodynamic, between the lowest shapes and spins found at each charge, and include the weakly screened energy of charging a sheet in vacuum. Of the band gaps, only the screened hybrid's and G₀W₀'s have that energy too, so a level just beyond another method's edge (a negative depth) can be inside a free sheet's gap. The screened hybrid's depths can be a few tenths of an eV too large, as its gap is mostly wider than G₀W₀'s and lacks spin–orbit coupling. A substrate or a dielectric would narrow the gap, and make donors and acceptors shallower. A carrier spreads over the cell if its mean weight on the outer half of the atoms is over 60% of that on all. A charge that is only such a carrier isn't counted, and a method that doesn't hold a charge has no value for its levels. A defect that is positive at mid-gap acts as a donor, and one that is negative as an acceptor, while a neutral one may still be a deep trap. There two charges are given where a level lies within 0.1 eV, and a neutral defect's spread carrier counts as given up. The screening length is 2π times the in-plane polarisability. One-electron levels are Kohn–Sham eigenvalues above that method's valence band, aligned by the far atoms with no charge correction. They're among the ten bands on either side of the last filled one, less those that spread over the cell. Without spin or spin–orbit coupling each holds two electrons. HSE06's solid reservoirs have r²SCAN+rVV10's cells, which are scaled to its own minimum unless they hold layers, chains or molecules. In a limit that is rich in one of the host's elements, the monolayer sets the other's, and no further compound is considered. A method in which the monolayer is unstable against its elements has no such limits. Heights count from the bent sheet, and nearest atoms are in Å from the defect's middle, with z along the normal. Moments are Hirshfeld's. A small v is a vacancy.", "notes": ["In HSE06 and r²SCAN+rVV10 neutral OH₂_Te is metastable, since the same atoms are lower as another defect, which is described at the end. No barrier between them was calculated, and no other neutral value is of that form.", "OH₂_Te(0) is counted, in r²SCAN+rVV10 and the runs that start from it, with a net spin of 0 μB and another shape. There: One O lies 0.52 Å inwards and 0.77 Å sideways from a site of Te, with 1 H at 0.98 Å and 2 Mo at 2.13 Å. From it, that site's other neighbours are 1 Mo at 3.42 Å. One H lies 1.31 Å from the sheet's middle plane, leaning from its nearest atom, with 1 Mo at 1.67 Å. One H lies 0.36 Å inwards and 0.20 Å sideways from a site of Te, with 1 O at 0.98 Å.", "OH₂_Te(0) has another spin within 0.05 eV in HSE06, so its spin is undecided.", "OH₂_Te(0) has opposed moments in HSE06, which favours them, so it may be a broken-symmetry stand-in for the true spin state. Its largest moment is 1.0 μB there, and 0.0 in r²SCAN+rVV10.", "OH₂_Te(-2) has another spin within 0.05 eV in HSE06, so its spin is undecided.", "In HSE06 the charge +2 is stable over less than 0.15 eV, which is within the method's error."], "host_values": {"lattice_constants_Å": {"HSE06": [3.512], "r²SCAN+rVV10": [3.54], "rev-vdW-DF2": [3.538]}, "bonds_in_HSE06_Å": {"Mo–Te": [2.7]}, "band_gap_eV": {"HSE06": 1.57, "screened hybrid": 1.9, "r²SCAN+rVV10": 1.17, "rev-vdW-DF2": 1.11, "r²SCAN+rVV10 with spin–orbit coupling": 1.04, "G₀W₀ from r²SCAN, on HSE06's structure": 1.67}, "valence_band_from_the_vacuum_eV": {"HSE06": -5.22, "screened hybrid": -5.4, "r²SCAN+rVV10": -5.08, "rev-vdW-DF2": -5.08, "r²SCAN+rVV10 with spin–orbit coupling": -4.95}, "static_screening_length_in_r²SCAN+rVV10_Å": 67.6, "carriers_trapped_by_the_perfect_sheet": {"about": "In the same cells and methods, the sheet with no defect was searched for a pair of holes or of electrons that traps itself, from joined atoms and broken bonds, and in HSE06 for a single carrier, from a few distortions. A positive depth means that they are lower trapped than in the band, and a negative one that the state is metastable. No barrier to trapping was calculated, and none of this was checked against a measurement.", "states": [{"carriers": "an electron", "structure_in_HSE06": "No bond is made or broken. The largest moment is 0.78 μB, on Mo.", "transition": "(0/-1)", "below_the_conduction_band_eV": {"HSE06": -0.06, "screened hybrid": 0.02}}, {"carriers": "two electrons", "structure_in_HSE06": "No bond is made or broken. The largest moment is 0.80 μB, on Mo.", "transition": "(0/-2)", "below_the_conduction_band_eV": {"HSE06": -0.33, "screened hybrid": -0.24}}]}, "formation_energy_eV_per_formula_unit": {"HSE06": -1.0, "r²SCAN+rVV10": -0.66, "rev-vdW-DF2": -0.53}}, "formation_energy_when_neutral_eV": {"caution": "Some of these results are doubtful; see the notes after them.", "from O₂ gas, H₂ gas and solid Te (P3_121)": {"HSE06": -0.29, "r²SCAN+rVV10": -0.7, "rev-vdW-DF2": -0.7, "r²SCAN+rVV10 in the large cell": -0.7}, "on the two limits": "They are lower bounds, since a guest's own compounds with the host's elements may form first, which can raise them by several eV.", "Mo-rich, with O from O₂ gas and H from H₂ gas": {"HSE06": -0.79, "r²SCAN+rVV10": -1.03, "rev-vdW-DF2": -0.96}, "Te-rich, with O from O₂ gas and H from H₂ gas": {"HSE06": -0.29, "r²SCAN+rVV10": -0.7, "rev-vdW-DF2": -0.7}, "notes_on_the_results": {"caution": ["At the charge 0, r²SCAN+rVV10 has another shape or spin than HSE06, and rev-vdW-DF2 starts from that. At the charge 0 the same atoms were 1.1 eV lower as another defect, in HSE06, which isn't counted."]}}, "charge_with_the_Fermi_level_at_mid_gap": {"HSE06": "+1 or 0", "screened hybrid": "+1 or 0", "r²SCAN+rVV10": "0", "rev-vdW-DF2": "0"}, "charges_stable_within_the_gap": {"HSE06": [2, 1, 0, -1], "screened hybrid": [2, 1, 0, -1]}, "charge_transition_levels": [{"transition": "(+2/+1)", "from_the_vacuum_eV": {"HSE06": -5.13, "screened hybrid": -5.05, "r²SCAN+rVV10": -5.09, "rev-vdW-DF2": -5.01, "r²SCAN+rVV10 with spin–orbit coupling": -5.07, "r²SCAN+rVV10 in the large cell": -5.09}, "above_the_valence_band_eV": {"HSE06": 0.09, "screened hybrid": 0.35, "r²SCAN+rVV10": -0.01, "rev-vdW-DF2": 0.07, "r²SCAN+rVV10 with spin–orbit coupling": -0.12, "r²SCAN+rVV10 in the large cell": -0.02}, "below_the_conduction_band_eV": {"HSE06": 1.48, "screened hybrid": 1.55, "r²SCAN+rVV10": 1.18, "rev-vdW-DF2": 1.04, "r²SCAN+rVV10 with spin–orbit coupling": 1.16, "r²SCAN+rVV10 in the large cell": 1.19}}, {"transition": "(+1/0)", "caution": "Some of these results are doubtful; see the notes after them.", "from_the_vacuum_eV": {"HSE06": -4.49, "screened hybrid": -4.4, "r²SCAN+rVV10": -4.59, "rev-vdW-DF2": -4.78, "r²SCAN+rVV10 with spin–orbit coupling": -4.58, "r²SCAN+rVV10 in the large cell": -4.59}, "above_the_valence_band_eV": {"HSE06": 0.73, "screened hybrid": 1.0, "r²SCAN+rVV10": 0.48, "rev-vdW-DF2": 0.3, "r²SCAN+rVV10 with spin–orbit coupling": 0.36, "r²SCAN+rVV10 in the large cell": 0.48}, "below_the_conduction_band_eV": {"HSE06": 0.84, "screened hybrid": 0.9, "r²SCAN+rVV10": 0.69, "rev-vdW-DF2": 0.81, "r²SCAN+rVV10 with spin–orbit coupling": 0.68, "r²SCAN+rVV10 in the large cell": 0.69}, "notes_on_the_results": {"caution": ["At the charge 0, r²SCAN+rVV10 has another shape or spin than HSE06, and rev-vdW-DF2 starts from that. At the charge 0 the same atoms were 1.1 eV lower as another defect, in HSE06, which isn't counted."]}}, {"transition": "(0/-1)", "caution": "Some of these results are doubtful; see the notes after them.", "from_the_vacuum_eV": {"HSE06": -3.91, "screened hybrid": -3.91, "r²SCAN+rVV10": -3.92, "rev-vdW-DF2": -3.87, "r²SCAN+rVV10 with spin–orbit coupling": -3.9, "r²SCAN+rVV10 in the large cell": -3.92}, "above_the_valence_band_eV": {"HSE06": 1.3, "screened hybrid": 1.49, "r²SCAN+rVV10": 1.16, "rev-vdW-DF2": 1.21, "r²SCAN+rVV10 with spin–orbit coupling": 1.04, "r²SCAN+rVV10 in the large cell": 1.15}, "below_the_conduction_band_eV": {"HSE06": 0.27, "screened hybrid": 0.41, "r²SCAN+rVV10": 0.02, "rev-vdW-DF2": -0.11, "r²SCAN+rVV10 with spin–orbit coupling": 0.0, "r²SCAN+rVV10 in the large cell": 0.02}, "notes_on_the_results": {"caution": ["At the charge 0, r²SCAN+rVV10 has another shape or spin than HSE06, and rev-vdW-DF2 starts from that. At the charge 0 the same atoms were 1.1 eV lower as another defect, in HSE06, which isn't counted."]}}, {"transition": "(-1/-2)", "from_the_vacuum_eV": {"HSE06": -3.4, "screened hybrid": -3.33, "r²SCAN+rVV10": -3.37, "rev-vdW-DF2": -3.28, "r²SCAN+rVV10 with spin–orbit coupling": -3.35, "r²SCAN+rVV10 in the large cell": -3.4}, "above_the_valence_band_eV": {"HSE06": 1.82, "screened hybrid": 2.07, "r²SCAN+rVV10": 1.71, "rev-vdW-DF2": 1.8, "r²SCAN+rVV10 with spin–orbit coupling": 1.59, "r²SCAN+rVV10 in the large cell": 1.67}, "below_the_conduction_band_eV": {"HSE06": -0.25, "screened hybrid": -0.17, "r²SCAN+rVV10": -0.53, "rev-vdW-DF2": -0.69, "r²SCAN+rVV10 with spin–orbit coupling": -0.55, "r²SCAN+rVV10 in the large cell": -0.5}, "notes_on_the_results": {"caution": ["In HSE06 and the screened hybrid the perfect sheet's own level for trapped electrons is deeper than this one or within 0.2 eV of it, so in this step the defect holds them little better, if at all."]}}], "agreement_of_the_methods": "HSE06, r²SCAN+rVV10 and rev-vdW-DF2 agree on the sign of the formation energy from the elements, and span 0.41 eV, or 59% of the largest. HSE06, screened hybrid, r²SCAN+rVV10 and rev-vdW-DF2 agree on its charge at mid-gap, though a level lies close to there. From the vacuum, the 4 functionals' (+2/+1) levels span 0.12 eV, or 8% of HSE06's gap. From the vacuum, the 4 functionals' (+1/0) levels span 0.38 eV, or 24% of HSE06's gap. From the vacuum, the 4 functionals' (0/-1) levels span 0.05 eV, or 3% of HSE06's gap. From the vacuum, the 4 functionals' (-1/-2) levels span 0.12 eV, or 8% of HSE06's gap.", "states": [{"charge": 2, "method": "HSE06", "net_spin_μB": 0, "structure": "One O lies 0.76 Å inwards from a site of Te, with 1 H at 0.96 Å and 3 Mo at 2.18 and 2.21 (×2) Å. One H lies 0.20 Å outwards from a site of Te, with 1 O at 0.96 Å. One H lies 0.11 Å from the sheet's middle plane, in a hollow, with 3 Mo at 1.94 and 1.98 (×2) Å.", "Bader_charges_e": ["O -1.24", "H +0.62", "H -0.37"], "one_electron_levels_in_the_gap_eV": {"HSE06": ["1.34: empty, 76% on Mo, 19% on Te", "1.38: empty, 79% on Mo, 18% on Te", "1.45: empty, 62% on Mo, 29% on Te, 6% on H", "1.54: empty, 68% on Mo, 29% on Te"], "r²SCAN+rVV10 with spin–orbit coupling": ["0.81 (×2): empty", "0.87 (×2): empty", "0.92 (×2): empty", "1.02 (×2): empty"]}, "charge_correction_eV": 2.58, "nearest_atoms": ["O -0.59 0.34 0.96", "H -0.60 0.35 1.92", "H 1.20 -0.69 -0.17", "Mo 2.88 -1.66 -0.06", "Mo -0.56 -1.59 -0.10", "Mo 1.10 1.28 -0.10", "Mo -2.24 1.30 -0.11", "Te 1.16 -2.76 -1.87", "Te 2.97 0.38 -1.87", "Te 1.13 -2.68 1.76", "Te 2.89 0.36 1.76", "Te -0.59 0.34 -2.04", "Te -3.99 0.34 1.73", "Te -2.29 3.29 1.73", "Te -2.27 -2.64 1.74", "Te 1.15 3.29 1.74", "Mo 1.18 -4.73 -0.02", "Mo 4.68 1.35 -0.02", "Mo -4.02 -1.67 -0.06", "Mo -0.56 4.32 -0.06"]}, {"charge": 1, "method": "HSE06", "net_spin_μB": 1, "structure": "One O lies 0.80 Å inwards from a site of Te, with 1 H at 0.96 Å and 3 Mo at 2.19, 2.23 and 2.26 Å. One H lies 0.16 Å outwards from a site of Te, with 1 O at 0.96 Å. One H lies 0.09 Å from the sheet's middle plane, bridging two atoms, with 2 Mo at 1.86 Å.", "largest_moments_μB": ["Mo 1.00", "Mo 0.12", "Mo 0.11", "Mo -0.10", "Mo -0.07"], "Bader_charges_e": ["O -1.25", "H +0.61", "H -0.32"], "one_electron_levels_in_the_gap_eV": {"HSE06": ["0.08: up, filled, 64% on Mo, 30% on Te", "1.41: up, empty, 80% on Mo, 17% on Te"], "r²SCAN+rVV10 with spin–orbit coupling": ["0.21: filled", "0.90: empty", "1.02: empty"]}, "charge_correction_eV": 0.65, "nearest_atoms": ["O -0.57 0.42 0.92", "H -0.58 0.42 1.88", "H 1.16 -0.84 -0.15", "Mo -0.56 -1.56 -0.11", "Mo 2.82 -1.67 -0.06", "Mo -2.24 1.39 -0.11", "Mo 1.03 1.64 -0.12", "Te 1.12 -2.72 -1.89", "Te 1.10 -2.65 1.78", "Te 2.86 0.46 -1.81", "Te 2.77 0.46 1.67", "Te -0.56 0.43 -2.02", "Te -4.00 0.44 1.73", "Te -2.30 3.40 1.72", "Te -2.30 -2.55 1.74", "Te 1.11 3.51 1.80", "Mo 1.12 -4.66 -0.02", "Mo -4.04 -1.57 -0.06", "Mo 4.65 1.46 -0.02"], "next_states_found": [{"higher_by_eV": {"HSE06": 0.13}, "net_spin_μB": 1, "structure": "One O lies 0.71 Å inwards and 0.14 Å sideways from a site of Te, with 1 H at 0.96 Å and 3 Mo at 2.17 (×2) and 2.20 Å. One H lies 0.25 Å outwards and 0.16 Å sideways from a site of Te, with 1 O at 0.96 Å. One H lies 0.11 Å from the sheet's middle plane, in a hollow, with 3 Mo at 1.94 (×2) and 1.97 Å."}]}, {"charge": 0, "method": "HSE06", "net_spin_μB": 2, "structure": "One O lies 0.84 Å inwards from a site of Te, with 1 H at 0.96 Å and 3 Mo at 2.22, 2.26 and 2.29 Å. One H lies 0.12 Å outwards from a site of Te, with 1 O at 0.96 Å. One H lies 0.08 Å from the sheet's middle plane, bridging two atoms, with 2 Mo at 1.83 and 1.86 Å.", "largest_moments_μB": ["Mo 0.99", "Mo 0.83", "Mo 0.75", "Mo -0.47", "Mo 0.10", "Mo -0.10", "Mo -0.09"], "Bader_charges_e": ["O -1.25", "H +0.60", "H -0.33"], "one_electron_levels_in_the_gap_eV": {"HSE06": ["0.09: up, filled, 65% on Mo, 29% on Te", "0.41: up, filled, 69% on Mo, 27% on Te"], "r²SCAN+rVV10 with spin–orbit coupling": []}, "nearest_atoms": ["O -0.61 0.41 0.88", "H -0.62 0.43 1.84", "H 1.22 -0.84 -0.13", "Mo 2.84 -1.68 -0.06", "Mo -0.45 -1.65 -0.10", "Mo -2.27 1.50 -0.10", "Mo 1.00 1.64 -0.11", "Te 1.17 -2.74 -1.92", "Te 2.85 0.46 -1.79", "Te 1.15 -2.67 1.82", "Te 2.76 0.46 1.67", "Te -0.60 0.41 -2.00", "Te -4.02 0.45 1.71", "Te -2.30 -2.55 1.70", "Te -2.32 3.46 1.75", "Te 1.09 3.51 1.80", "Mo 1.14 -4.66 -0.02", "Mo 4.64 1.47 -0.02", "Mo -4.15 -1.60 -0.04"], "next_states_found": [{"higher_by_eV": {"HSE06": 0.02}, "net_spin_μB": 0, "structure": "One O lies 0.84 Å inwards from a site of Te, with 1 H at 0.96 Å and 3 Mo at 2.22, 2.26 and 2.29 Å. One H lies 0.12 Å outwards from a site of Te, with 1 O at 0.96 Å. One H lies 0.08 Å from the sheet's middle plane, bridging two atoms, with 2 Mo at 1.82 and 1.86 Å. Its moments are opposed (a broken-symmetry state), so this isn't a true gap between multiplets."}, {"higher_by_eV": {"HSE06": 0.02}, "net_spin_μB": 0, "structure": "One O lies 0.52 Å inwards and 0.76 Å sideways from a site of Te, with 1 H at 0.97 Å and 2 Mo at 2.12 Å. From it, that site's other neighbours are 1 Mo at 3.39 Å. One H lies 1.35 Å from the sheet's middle plane, leaning from its nearest atom, with 1 Mo at 1.67 Å. One H lies 0.37 Å inwards and 0.20 Å sideways from a site of Te, with 1 O at 0.97 Å."}]}, {"charge": -1, "method": "HSE06", "net_spin_μB": 1, "structure": "One O lies 0.53 Å inwards and 0.76 Å sideways from a site of Te, with 1 H at 0.98 Å and 2 Mo at 2.11 Å. From it, that site's other neighbours are 1 Mo at 3.49 Å. One H lies 1.24 Å from the sheet's middle plane, leaning from its nearest atom, with 1 Mo at 1.66 Å. One H lies 0.45 Å inwards and 0.21 Å sideways from a site of Te, with 1 O at 0.98 Å.", "largest_moments_μB": ["Mo 0.90", "Mo 0.24", "Mo -0.12", "Mo 0.12", "Mo -0.09", "Mo -0.07", "Mo -0.06"], "Bader_charges_e": ["O -1.22", "H -0.34", "H +0.57"], "one_electron_levels_in_the_gap_eV": {"HSE06": ["0.54: up, filled, 72% on Mo, 25% on Te", "0.31: down, filled, 70% on Mo, 28% on Te", "1.51: down, empty, 77% on Mo, 22% on Te"], "r²SCAN+rVV10 with spin–orbit coupling": ["0.19: filled", "0.55: filled"]}, "charge_correction_eV": 0.64, "nearest_atoms": ["O 0.89 -0.58 1.27", "H -0.95 0.64 1.24", "H 0.07 -0.06 1.35", "Mo -1.90 1.05 -0.06", "Mo 0.39 -2.22 0.03", "Mo 2.18 0.55 0.03", "Te -1.65 2.95 1.80", "Te -3.37 -0.13 1.83", "Te 0.11 -0.08 -1.64", "Te 2.09 -3.27 1.82", "Te 3.88 -0.31 1.88", "Te 1.87 2.68 1.74", "Te -1.43 -3.13 1.81", "Mo 0.09 3.86 0.00", "Mo 3.81 -2.26 -0.02", "Mo -3.20 -2.12 0.02", "Te -1.60 2.98 -1.90", "Te -3.38 -0.20 -1.90"], "next_states_found": [{"higher_by_eV": {"HSE06": 0.04}, "net_spin_μB": 1, "structure": "One O lies 0.55 Å inwards and 0.58 Å sideways from a site of Te, with 1 H at 0.96 Å and 2 Mo at 2.13 Å. From it, that site's other neighbours are 1 Mo at 3.39 Å. One H lies 0.83 Å inwards and 1.29 Å sideways from a site of Te, with 1 Mo at 1.64 Å. One H lies 0.35 Å outwards and 0.91 Å sideways from a site of Te, with 1 O at 0.96 Å."}, {"higher_by_eV": {"HSE06": 0.28}, "net_spin_μB": 3, "structure": "One O lies 0.84 Å inwards and 0.05 Å sideways from a site of Te, with 1 H at 0.96 Å and 3 Mo at 2.23 (×2) and 2.33 Å. One H lies 0.12 Å outwards and 0.06 Å sideways from a site of Te, with 1 O at 0.96 Å. One H lies 0.08 Å from the sheet's middle plane, bridging two atoms, with 2 Mo at 1.81 and 1.85 Å."}]}, {"charge": -2, "method": "HSE06", "net_spin_μB": 2, "structure": "One O lies 0.55 Å inwards and 0.78 Å sideways from a site of Te, with 1 H at 0.98 Å and 2 Mo at 2.10 Å. From it, that site's other neighbours are 1 Mo at 3.57 Å. One H lies 1.19 Å from the sheet's middle plane, leaning from its nearest atom, with 1 Mo at 1.67 Å. One H lies 0.52 Å inwards and 0.20 Å sideways from a site of Te, with 1 O at 0.98 Å.", "largest_moments_μB": ["Mo 0.88", "Mo 0.88", "Mo 0.66", "Mo -0.19", "Mo -0.16", "Mo -0.12", "Mo -0.07"], "Bader_charges_e": ["O -1.21", "H -0.34", "H +0.57"], "one_electron_levels_in_the_gap_eV": {"HSE06": ["0.58 (×2): up, filled, 71% on Mo, 26% on Te", "0.23: down, filled, 72% on Mo, 26% on Te", "0.45: down, filled, 69% on Mo, 29% on Te"], "r²SCAN+rVV10 with spin–orbit coupling": ["0.14: filled", "0.35: filled", "0.55: filled", "0.59: filled"]}, "charge_correction_eV": 2.59, "nearest_atoms": ["O 0.93 -0.53 1.26", "H -1.00 0.57 1.20", "H 0.07 -0.04 1.29", "Mo -1.95 1.12 -0.06", "Mo 2.21 0.60 0.04", "Mo 0.59 -2.20 0.04", "Te -3.41 -0.09 1.82", "Te -1.62 2.99 1.82", "Te 0.09 -0.05 -1.60", "Te 2.19 -3.25 1.88", "Te 3.91 -0.26 1.88", "Te -1.41 -2.99 1.74", "Te 1.89 2.73 1.74", "Mo 3.86 -2.22 -0.01", "Mo -3.33 -2.05 0.00", "Mo 0.12 3.91 0.00", "Te -3.41 -0.14 -1.90", "Te -1.58 3.03 -1.90"], "next_states_found": [{"higher_by_eV": {"HSE06": 0.01}, "net_spin_μB": 0, "structure": "One O lies 0.54 Å inwards and 0.78 Å sideways from a site of Te, with 1 H at 0.98 Å and 2 Mo at 2.10 Å. From it, that site's other neighbours are 1 Mo at 3.58 Å. One H lies 1.18 Å from the sheet's middle plane, leaning from its nearest atom, with 1 Mo at 1.66 Å. One H lies 0.51 Å inwards and 0.20 Å sideways from a site of Te, with 1 O at 0.98 Å. Its moments are opposed (a broken-symmetry state), so this isn't a true gap between multiplets."}, {"higher_by_eV": {"HSE06": 0.09}, "net_spin_μB": 2, "structure": "One O lies 0.56 Å inwards and 0.61 Å sideways from a site of Te, with 1 H at 0.96 Å and 2 Mo at 2.13 Å. From it, that site's other neighbours are 1 Mo at 3.47 Å. One H lies 0.87 Å inwards and 1.31 Å sideways from a site of Te, with 1 Mo at 1.65 Å. One H lies 0.34 Å outwards and 0.95 Å sideways from a site of Te, with 1 O at 0.96 Å."}]}], "lowest_neutral_shapes_of_the_search": [{"method": "r²SCAN+rVV10, roughly, in the small cell", "above_the_lowest_eV": 0.0, "net_spin_μB": 0, "structure": "One O lies 0.53 Å inwards and 0.76 Å sideways from a site of Te, with 1 H at 0.98 Å and 2 Mo at 2.12 Å. From it, that site's other neighbours are 1 Mo at 3.41 Å. One H lies 1.33 Å from the sheet's middle plane, leaning from its nearest atom, with 1 Mo at 1.67 Å. One H lies 0.39 Å inwards and 0.21 Å sideways from a site of Te, with 1 O at 0.98 Å."}, {"method": "r²SCAN+rVV10, roughly, in the small cell", "above_the_lowest_eV": 0.03, "net_spin_μB": 0, "structure": "One O lies 0.52 Å inwards and 0.59 Å sideways from a site of Te, with 1 H at 0.96 Å and 2 Mo at 2.15 Å. From it, that site's other neighbours are 1 Mo at 3.34 Å. One H lies 0.78 Å inwards and 1.26 Å sideways from a site of Te, with 1 Mo at 1.64 Å. One H lies 0.37 Å outwards and 0.95 Å sideways from a site of Te, with 1 O at 0.96 Å."}, {"method": "r²SCAN+rVV10, roughly, in the small cell", "above_the_lowest_eV": 0.33, "net_spin_μB": 2, "structure": "One O lies 0.71 Å inwards and 0.17 Å sideways from a site of Te, with 1 H at 0.97 Å and 3 Mo at 2.19, 2.21 and 2.30 Å. One H lies 0.26 Å outwards and 0.19 Å sideways from a site of Te, with 1 O at 0.97 Å. One H lies 0.08 Å from the sheet's middle plane, in a hollow, with 3 Mo at 1.92, 1.95 and 1.97 Å."}, {"method": "r²SCAN+rVV10, roughly, in the small cell", "above_the_lowest_eV": 0.38, "net_spin_μB": 0, "structure": "One O lies 0.78 Å inwards and 0.12 Å sideways from a site of Te, with 1 H at 0.97 Å and 3 Mo at 2.19, 2.21 and 2.31 Å. One H lies 0.18 Å outwards and 0.11 Å sideways from a site of Te, with 1 O at 0.97 Å. One H lies 0.09 Å from the sheet's middle plane, bridging two atoms, with 2 Mo at 1.83 and 1.86 Å. Of the host's atoms, these have drawn together: Mo–Mo from 3.54 to 3.13 Å and Mo–Mo from 3.54 to 3.18 Å."}], "the_same_neutral_atoms_as_another_defect": {"lower_by_eV": {"HSE06": 1.13, "r²SCAN+rVV10": 1.26}, "method": "HSE06", "net_spin_μB": 0, "structure": "One O lies 0.90 Å inwards from a site of Te, with 3 Mo at 2.04 Å. One H lies 1.72 Å outwards from a site of Te, with 1 H at 0.75 Å. One H lies 2.47 Å outwards from a site of Te, with 1 H at 0.75 Å. Of the host's atoms, these have drawn together: Mo–Mo from 3.51 to 3.14 Å (×3). No covalent bond's length joins the H₂ to the sheet."}, "run_times": ["r²SCAN+rVV10 single point in our DFT code (36 atoms): 14 s on 4 vCPUs (AMD EPYC).", "r²SCAN+rVV10 rough relaxations of the search, up to eight in turn, in our DFT code, 20 runs (38 atoms): 60 to 1,836 s each on 4 vCPUs (AMD EPYC 9755).", "relaxations with a learned potential, and not DFT (38 atoms): 3 s on one shared H100.", "r²SCAN+rVV10 single point in our DFT code, 7 runs (108 to 110 atoms): 46 to 320 s each on 16 vCPUs (AMD EPYC, AMD EPYC 9755, Intel Xeon 6975P-C).", "r²SCAN+rVV10 relaxation in our DFT code, 19 runs (110 atoms): 190 to 1,593 s each on 16 vCPUs (AMD EPYC 9755, Intel Xeon 6975P-C, Intel Xeon Platinum 8488C).", "HSE06 single point in our DFT code (108 atoms): 408 s on 16 vCPUs (AMD EPYC).", "HSE06 relaxation in our DFT code, 21 runs (110 atoms): 18 to 76 s each on one H100.", "r²SCAN+rVV10 search for a lower electronic state in our DFT code, in which at least one calculation stopped for want of memory, 4 runs (110 atoms): 377 to 603 s each on 16 vCPUs (AMD EPYC 9755, Intel Xeon 6975P-C).", "r²SCAN+rVV10 search for a lower electronic state in our DFT code, 4 runs (110 atoms): 34 to 62 s each on one H100.", "HSE06 search for a lower electronic state in our DFT code, 9 runs (110 atoms): 84 to 140 s each on one H100.", "r²SCAN+rVV10 search for a lower electronic state in our DFT code, 5 runs (110 atoms): 832 to 1,352 s each on 16 vCPUs (AMD EPYC 9755, Intel Xeon 6975P-C).", "screened hybrid single point in our DFT code (108 atoms): 43 s on one H200.", "screened hybrid single point with a search for a lower electronic state in our DFT code, 5 runs (110 atoms): 61 to 225 s each on one H100.", "rev-vdW-DF2 single point in our DFT code (108 atoms): 52 s on 16 vCPUs (AMD EPYC).", "rev-vdW-DF2 relaxation with a search for a lower electronic state in our DFT code, 5 runs (110 atoms): 231 to 736 s each on 16 vCPUs (AMD EPYC 9755, Intel Xeon 6975P-C).", "r²SCAN+rVV10 spin–orbit single point in our DFT code (108 atoms): 17 s on one H100.", "r²SCAN+rVV10 spin–orbit single point with a search for a lower electronic state in our DFT code, 5 runs (110 atoms): 31 to 90 s each on one H100.", "r²SCAN+rVV10 single point in our DFT code (243 atoms): 19 s on one H200.", "r²SCAN+rVV10 relaxation in our DFT code, 5 runs (245 atoms): 26 to 56 s each on one H100."]}